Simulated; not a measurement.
{"formula": "BaCaSn", "space_group": "Pnma", "property": "dielectric response", "method": {"name": "r²SCAN perturbation theory, at 0 K", "program": "dft", "known_error": "In our tests against measurements, in r²SCAN, electronic permittivities of main-group and closed-shell compounds were typically 4% too high (65 crystals), and static ones from 20 to 40 were 16% off (20, mostly measured at room temperature)."}, "notes": ["In our tests on crystals that have gaps under 1.5 eV and no Pb or Bi, the electronic permittivity was up to 40% off.", "The indices and the reflectance, at normal incidence, hold well below the gap and above the vibrations, and the polarisability is by Clausius and Mossotti's relation. A single permittivity is a mean over directions, and the single index and the reflectance follow from the mean electronic permittivity. The principal indices are listed lowest first, and the birefringence is their spread.", "Tensors have x along a and y in the plane of a and b, and a Born tensor is that of the atom at its site's listed position, with a row for each direction of the field.", "The listed frequencies are harmonic, at Γ and transverse, with each degenerate set given once. Stability away from Γ wasn't calculated.", "The values leave out spin–orbit coupling."], "caution": "Some of these results are doubtful; see the notes after them.", "values": {"static_permittivity": 26.0, "electronic_permittivity": 14.2, "ionic_permittivity": 11.9, "refractive_index": 3.76, "principal_refractive_indices": [3.699, 3.718, 3.867], "birefringence": 0.168, "reflectance_below_the_gap": 0.336, "electronic_polarisability_Å3_per_formula_unit": 22.2, "static_permittivity_tensor": [[24.9, 0, 0], [0, 28.4, 0], [0, 0, 24.7]], "electronic_permittivity_tensor": [[13.7, 0, 0], [0, 15.0, 0], [0, 0, 13.8]], "born_charges_e": [{"site": "Ba", "mean": 2.45, "tensor": [[2.43, 0, 0.09], [0, 2.65, 0], [0.2, 0, 2.27]]}, {"site": "Ca", "mean": 1.69, "tensor": [[1.58, 0, 0.02], [0, 1.68, 0], [0.02, 0, 1.82]]}, {"site": "Sn", "mean": -4.14, "tensor": [[-4.01, 0, -0.01], [0, -4.33, 0], [-0.13, 0, -4.09]]}], "infrared_active_frequencies_cm-1": [53, 65, 75, 79, 79, 94, 101, 140, 147, 159, 168, 170], "permittivity_that_each_adds": [0.22, 0.29, 3.73, 2.52, 2.03, 0.57, 0.22, 0.67, 0.4, 0.75, 0.34, 0.1], "other_optical_frequencies_cm-1": [53, 57, 61, 63, 65, 66, 68, 75, 78, 79, 80, 86, 94, 107, 147, 153, 158, 161, 166, 169, 172], "highest_polar_longitudinal_frequency_cm-1": 178}, "structure": {"cell": {"a": 8.898, "b": 5.318, "c": 9.674}, "sites": [["Ba", "4c", 0.0207, 0.25, 0.1818], ["Ca", "4c", 0.1441, 0.25, 0.5728], ["Sn", "4c", 0.2768, 0.25, 0.8929]], "relaxed_in": "r²SCAN", "starting_structure": "a calculated one from the Materials Project"}, "ground_state": {"method": "r²SCAN", "program": "dft", "energy_above_hull_meV_per_atom": 0, "magnetic_order": "none"}, "notes_on_the_results": {"notes": ["The k-mesh may be coarse for the vibrations. It wasn't refined further, since a small error in their forces would change the static permittivity by under 4%.", "The least direct gap is only 0.54 eV in r²SCAN, whose gaps are usually too narrow, so the electronic permittivity and the figures that follow from it may be too large. In our tests r²SCAN's ε∞ was 7% above measurement in GaAs, but 29% in Cu₂O, whose band edge has d states.", "Of the 11.9 that the ions add to the mean permittivity, 3.73 comes from the vibration at 75 cm⁻¹ (kinetic energy 52% Ba and 45% Sn), 2.52 from that at 79 cm⁻¹ (49% Ba and 46% Sn) and 2.03 from that at 79 cm⁻¹ (59% Sn and 38% Ba). The lowest vibration that adds 0.1 or more is at 53 cm⁻¹ (92% Ba), and adds 0.22. The polar vibrations' mean frequency, weighted by what each adds and taken over inverse squares, is 83 cm⁻¹.", "The lowest optical vibration's kinetic energy is 68% Ba and 29% Sn, and the highest one's 91% Ca.", "The structure's symmetry forbids piezoelectricity.", "The remaining notes are on the crystal's structure and ground state.", "At its size, the gap in r²SCAN is typically 20 to 40% too narrow, by our tests, and can be under half the real one."]}, "run_times": {"this_property": ["r²SCAN DFPT Γ-point phonons, permittivity and Born charges with their ground state (12 atoms, 90 k-points, 360-point k-mesh for the density and further k-points of its own for the field's response): 20 s on one H100 GPU."]}}